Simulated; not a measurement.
{"formula": "Hf6Ge2B", "space_group": "P-62m", "property": "electric field gradients and quadrupole couplings", "method": {"name": "r²SCAN", "program": "dft", "known_error": "In our tests on 74 crystals, 83 quadrupole couplings of various elements lay typically 10% from the measured ones, and within 25% four times in five, though small ones can be far off."}, "notes": ["The gradients are for atoms at rest. Vzz is the tensor's principal value of largest size. A coupling is the size of eQVzz/h, for the isotope's tabulated quadrupole moment Q (Stone, IAEA, INDC(NDS)-0833, 2021). A site's number counts its element's sites in the structure's order.", "Spin–orbit coupling is left out, which can move the gradients at and beside Hf. In our tests it moved some heavy elements' by next to nothing, and Bi's in Bi₂Se₃ by over half."], "caution": "Some of these results are doubtful; see the notes after them.", "values": {"sites": {"Hf1": {"Vzz_1e21_V_per_m2": 8.17, "asymmetry": 0.61, "isotope": "177Hf", "quadrupole_coupling_size_MHz": 666, "highest_NQR_line_MHz": 137}, "Hf2": {"Vzz_1e21_V_per_m2": 9.75, "asymmetry": 0.08, "isotope": "177Hf", "quadrupole_coupling_size_MHz": 795, "highest_NQR_line_MHz": 170}, "Ge": {"Vzz_1e21_V_per_m2": 4.66, "asymmetry": 0.0, "isotope": "73Ge", "quadrupole_coupling_size_MHz": 22.1, "highest_NQR_line_MHz": 3.68}, "B": {"Vzz_1e21_V_per_m2": -0.99, "asymmetry": 0.0, "Vzz_axis": "along c", "isotope": "11B", "quadrupole_coupling_size_MHz": 0.976, "highest_NQR_line_MHz": 0.488}}}, "structure": {"cell": {"a": 7.279, "c": 3.57}, "sites": [["Hf", "3f", 0.2379, 0, 0], ["Hf", "3g", 0.597, 0, 0.5], ["Ge", "2c", "1/3", "2/3", 0], ["B", "1b", 0, 0, 0.5]], "relaxed_in": "r²SCAN", "starting_structure": "a guess, made by putting other elements into another crystal's structure, and relaxing or resizing it with learned potentials"}, "ground_state": {"method": "r²SCAN", "program": "dft", "energy_above_hull_meV_per_atom": 24, "magnetic_order": "none"}, "notes_on_the_results": {"notes": ["By Löwdin's projections, B's p orbital along the axis of Vzz holds 0.97 electrons, and the two across it 0.90 each on average. These counts move charge from anions to cations, so they compare only between sites with like neighbours, and to about 0.03 electron. In our tests an imbalance of under 0.2 electron followed the gradient poorly.", "At Hf1, Hf2 and Ge, a coarser mesh of k-points may change the gradient by up to a quarter, or by 0.04 × 10²¹ V/m² where it is small."]}, "run_times": {"this_property": ["r²SCAN single point with electric field gradients (9 atoms, 2,783 k-points): 26 s on 16 vCPUs (Intel Xeon).", "r²SCAN single point with electric field gradients (9 atoms, 1,458 k-points): 92 s on 4 vCPUs (Intel Xeon).", "r²SCAN single point (9 atoms, 686 k-points): 68 s on 4 vCPUs (Intel Xeon).", "Together these used 18 vCPU-minutes."]}}